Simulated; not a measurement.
{"material": "amorphous Ge₅₀Ta₅₀ oxide", "family": "optical oxide films and glasses", "design": {"base": "Ta", "second": "Ge", "second_percent": 50, "third": null, "third_percent": 0, "fourth": null, "fourth_percent": 0}, "nominal_atomic_percent": {"Ge": 15.38, "O": 69.23, "Ta": 15.38}, "method": "One cell of this glass, which learned potentials quenched from the melt and DFT then relaxed. One cell's values scatter about the glass's. Springs kept the hot anions from pairing. So fast a quench leaves more disorder than a real glass has, and the composition may really crystallise or unmix. VASP then calculated the cells in r²SCAN+rVV10 at one k-point, without spin. A cell counts as relaxed if no force is over 0.15 eV/Å. A learned potential proposes how the ions follow a strain or a field, and directions in which it slides are pinned. That can leave one cell's modulus a fifth too high. The moduli are Voigt's averages, an upper bound. Neighbours are counted within 1.32 times the cation's usual distance to its three nearest anions, and their means are over the cations. The mean bond length averages each kind of bond's median. The formation energy is from the elements' crystals and molecules, whose runs had their own cutoff and k-meshes, with no correction. The electrons' responses are plain r²SCAN's. The spectrum is of independent electrons on a finer mesh, with the empty bands raised by HSE06's shift. Tauc's line is fitted where α is 30,000 to 200,000 per cm, and no gap is given where it ends well below the cells' lowest transitions. The index is at 633 nm, from ε∞ in a finite field, with that spectrum's dispersion.", "check_against_measurements": {"summary": "Against measurements on dense films and bulk glasses of oxides and oxynitrides, this method's mean error, and its root-mean-square error in a change, were: density 1% low and 5% (45 cases); Young's modulus 18% low and 21% (29 cases); index 1% high and 3% (34 cases); dielectric constant κ 3% low and 37% (76 cases); Tauc gap 13% low and 23% (31 cases, and 1 with no value). Over amorphous materials of all sorts, they were 1% high and 2% for 50 bond lengths, and 1% high and 13% for 53 coordination numbers. No formation energy or thermal conductivity was compared.", "properties": {"density": {"bar": "met", "least_change_taken_as_resolved": "12%"}, "Young's modulus": {"bar": "missed, with an error in a change of 21% (23% among films), against a bar of 11% and 64% for predicting no change", "least_change_taken_as_resolved": "26%"}, "refractive index": {"bar": "missed, with an error in a change of 4.1% among films, against a bar of 3.5% and 19% for predicting no change", "least_change_taken_as_resolved": "7%"}, "dielectric constant κ": {"bar": "missed, with an error in a change of 37% (45% among films), against a bar of 15% and 90% for predicting no change", "least_change_taken_as_resolved": "57%"}, "Tauc gap": {"bar": "missed, with an error in a change of 23%, against a bar of 9% and 39% for predicting no change", "least_change_taken_as_resolved": "26%"}, "mean bond length": {"bar": "missed, with an error in a change of 2.7% among films, against a bar of 2% and 22% for predicting no change", "least_change_taken_as_resolved": "4%"}, "mean coordination number": {"bar": "missed, with an error in a change of 13% (15% among films), against a bar of 10% and 69% for predicting no change", "least_change_taken_as_resolved": "17%"}}}, "atoms_in_the_cell": {"Ge": 16, "O": 72, "Ta": 16}, "density_g_per_cm3": 5.712, "youngs_modulus_gpa": 69.4, "mean_coordination": 4.812, "mean_bond_length_angstrom": 1.867, "formation_energy_ev_per_atom": -2.415, "bulk_modulus_gpa": 38.042, "shear_modulus_gpa": 29.015, "failures": [], "structure_from_the_learned_potential": {"cubic_cell_side_angstrom": 11.631, "positions_angstrom": {"Ge": [[11.053, 7.34, 8.141], [6.478, 1.345, 8.287], [8.805, 2.499, 1.697], [2.195, 10.341, 10.671], [11.465, 1.695, 7.117], [5.288, 7.116, 11.213], [8.816, 9.392, 8.555], [2.853, 2.588, 5.44], [2.343, 7.249, 9.768], [1.113, 6.798, 1.176], [2.653, 11.296, 1.934], [1.532, 4.557, 3.229], [4.469, 0.931, 10.371], [5.296, 4.255, 5.07], [4.355, 6.32, 7.563], [6.88, 10.474, 6.488]], "O": [[3.85, 8.005, 4.035], [0.652, 6.827, 9.233], [7.029, 11.616, 5.141], [9.397, 1.618, 5.324], [1.387, 5.534, 4.824], [11.285, 5.827, 0.873], [2.01, 10.676, 3.397], [7.606, 1.54, 9.587], [6.357, 10.073, 2.761], [7.676, 1.509, 0.89], [11.382, 9.818, 4.517], [6.141, 11.299, 7.837], [6.556, 6.001, 10.697], [11.599, 4.618, 8.042], [6.293, 7.402, 2.791], [10.474, 1.905, 1.925], [0.579, 10.965, 10.916], [6.002, 6.219, 8.114], [7.847, 8.011, 9.06], [2.318, 0.966, 5.591], [0.11, 0.866, 3.947], [6.132, 8.47, 0.253], [4.194, 7.411, 9.895], [9.815, 4.822, 5.716], [4.533, 5.474, 6.038], [8.017, 4.429, 8.247], [10.793, 7.167, 3.649], [9.145, 5.684, 10.423], [8.453, 9.844, 6.9], [10.972, 10.745, 1.828], [1.044, 2.167, 8.318], [7.996, 10.297, 0.622], [2.423, 3.201, 3.872], [5.839, 0.056, 10.992], [2.112, 6.154, 2.502], [1.714, 3.864, 1.531], [0.462, 8.339, 1.627], [2.863, 10.082, 0.669], [5.847, 9.131, 6.087], [8.759, 2.828, 3.434], [9.721, 0.618, 11.222], [8.709, 4.155, 1.123], [4.455, 6.448, 0.988], [2.896, 5.784, 8.489], [11.463, 7.162, 6.43], [2.173, 3.806, 10.214], [4.461, 10.855, 4.84], [8.545, 7.265, 1.097], [10.503, 8.934, 8.571], [1.636, 0.956, 1.29], [10.017, 2.459, 7.81], [3.761, 2.014, 11.556], [11.366, 4.209, 3.497], [8.379, 10.621, 9.648], [6.99, 3.915, 5.038], [4.617, 2.65, 5.308], [3.15, 11.544, 9.84], [6.468, 1.603, 3.463], [4.228, 0.339, 2.295], [2.121, 6.712, 11.424], [0.079, 2.782, 5.724], [8.983, 9.078, 2.863], [0.308, 2.15, 11.232], [4.853, 4.975, 3.502], [11.61, 0.048, 6.633], [3.754, 7.865, 7.026], [7.066, 2.082, 6.838], [4.937, 1.886, 8.954], [2.091, 8.991, 9.605], [2.66, 3.633, 6.846], [2.28, 9.84, 5.952], [9.606, 6.291, 8.087]], "Ta": [[7.557, 2.044, 4.995], [5.58, 11.547, 3.53], [10.835, 9.156, 2.874], [3.974, 9.077, 5.571], [9.735, 4.316, 7.519], [11.236, 6.002, 4.976], [4.645, 6.695, 2.827], [1.99, 2.698, 0.163], [7.425, 8.883, 1.634], [10.712, 2.356, 4.07], [7.617, 6.157, 9.116], [7.788, 0.223, 10.997], [9.44, 5.763, 0.567], [1.115, 11.128, 5.105], [11.293, 0.486, 0.484], [1.673, 3.951, 8.407]]}}, "structure_relaxed_by_dft": {"cubic_cell_side_angstrom": 11.484, "positions_angstrom": {"Ge": [[10.682, 6.795, 8.091], [6.602, 1.49, 8.139], [8.676, 2.43, 1.588], [2.141, 10.162, 10.366], [11.448, 1.64, 7.119], [5.233, 7.159, 11.131], [8.69, 9.119, 8.431], [2.746, 2.672, 5.583], [2.371, 7.119, 9.609], [1.148, 6.711, 1.187], [2.624, 11.104, 1.836], [1.568, 4.497, 3.245], [4.414, 0.842, 10.018], [5.164, 4.25, 4.931], [4.334, 6.264, 7.337], [7.032, 10.445, 6.284]], "O": [[3.768, 8.012, 4.008], [0.704, 6.275, 8.927], [7.065, 0.181, 4.98], [9.312, 1.516, 5.118], [1.274, 5.457, 4.801], [11.171, 5.731, 0.916], [2.097, 10.478, 3.351], [7.616, 1.485, 9.528], [6.299, 10.047, 2.796], [7.477, 1.354, 1.004], [11.33, 9.65, 4.551], [6.272, 11.329, 7.585], [6.452, 5.959, 10.675], [11.007, 4.396, 7.978], [6.168, 7.339, 2.847], [10.314, 1.792, 1.937], [0.566, 10.872, 10.658], [5.87, 5.775, 7.963], [7.484, 7.867, 8.713], [2.343, 1.005, 5.69], [0.277, 0.839, 3.866], [6.13, 8.46, 0.32], [4.154, 7.543, 9.834], [9.541, 4.46, 5.598], [4.419, 5.653, 5.69], [7.891, 4.111, 8.719], [10.567, 7.009, 3.606], [9.154, 6.084, 10.253], [8.565, 9.769, 6.79], [10.855, 10.551, 1.807], [1.072, 2.302, 8.312], [8.018, 10.119, 0.717], [2.505, 3.194, 3.931], [5.738, 11.459, 10.76], [2.172, 6.093, 2.521], [1.775, 3.8, 1.567], [0.528, 8.245, 1.666], [2.83, 9.934, 0.518], [5.982, 9.133, 5.83], [8.63, 2.945, 3.303], [9.554, 0.646, 11.103], [8.669, 3.983, 0.775], [4.317, 6.548, 1.025], [2.962, 5.794, 8.399], [11.134, 6.848, 6.385], [2.019, 3.955, 10.129], [4.446, 10.916, 4.815], [8.462, 7.106, 1.329], [10.283, 8.408, 8.65], [1.583, 0.93, 1.262], [9.86, 2.101, 7.738], [3.59, 1.884, 11.16], [11.232, 4.115, 3.412], [8.298, 10.327, 9.575], [6.881, 4.058, 4.976], [4.541, 2.748, 5.58], [3.195, 11.201, 9.424], [6.198, 1.878, 3.472], [4.188, 0.354, 2.14], [2.058, 6.558, 11.234], [0.16, 2.7, 5.672], [8.863, 9.026, 3.048], [0.223, 2.182, 11.111], [4.763, 4.805, 3.297], [0.067, 11.473, 6.613], [3.94, 7.92, 7.025], [7.387, 2.388, 6.813], [4.975, 1.91, 8.713], [1.781, 8.755, 9.399], [2.441, 3.892, 6.821], [2.364, 9.767, 5.974], [9.1, 5.991, 7.757]], "Ta": [[7.514, 2.214, 4.814], [5.5, 0.084, 3.453], [10.723, 8.995, 2.945], [4.059, 9.079, 5.508], [9.234, 3.852, 7.422], [10.917, 5.747, 4.895], [4.504, 6.616, 2.862], [1.922, 2.697, 0.115], [7.363, 8.759, 1.791], [10.641, 2.277, 4.003], [7.435, 5.997, 9.029], [7.675, 0.09, 10.89], [9.345, 5.714, 0.534], [1.207, 11.007, 5.077], [11.147, 0.439, 0.478], [1.408, 4.221, 8.379]]}}, "run_times": ["melt and quench on the learned potential PET-MAD-S 1.6 (with VASP's single points, to correct its pressure), 6 runs (104 atoms): 7,595 to 14,475 s each on 4 vCPUs (AMD EPYC, Intel Xeon).", "r²SCAN+rVV10 relaxation in VASP, 6 runs (104 atoms): 1,146 to 3,956 s each on 16 vCPUs (AMD EPYC, Intel Xeon).", "r²SCAN response to a field in VASP, 4 runs (104 atoms): 1,537 to 3,953 s each on 16 vCPUs (AMD EPYC, Intel Xeon).", "r²SCAN response to a field in VASP (again, by damped steps, as the Born charges had missed their sum rule) (104 atoms): 3,497 s on 16 vCPUs (AMD EPYC).", "r²SCAN+rVV10 force constants in VASP, 4 runs (104 atoms): 875 to 1,593 s each on 16 vCPUs (AMD EPYC).", "r²SCAN+rVV10 elastic constants in VASP, 5 runs (104 atoms): 1,639 to 2,736 s each on 16 vCPUs (AMD EPYC).", "HSE06 levels in VASP, 4 runs (104 atoms): 273 to 478 s each on 16 vCPUs (AMD EPYC, Intel Xeon).", "r²SCAN optical spectrum in VASP, 4 runs (104 atoms): 564 to 1,170 s each on 16 vCPUs (AMD EPYC, Intel Xeon).", "r²SCAN+rVV10 elastic constants in VASP, with no result: 1,988 s on 16 vCPUs (AMD EPYC)."]}